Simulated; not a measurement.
{"formula": "Bi3SeCl7", "space_group": "P3m1", "property": "electric field gradients and quadrupole couplings", "method": {"name": "r²SCAN+rVV10", "program": "dft", "known_error": "In our tests on 74 crystals, 83 quadrupole couplings of various elements lay typically 10% from the measured ones, and within 25% four times in five, though small ones can be far off."}, "notes": ["The gradients are for atoms at rest. Vzz is the tensor's principal value of largest size. A coupling is the size of eQVzz/h, for the isotope's tabulated quadrupole moment Q (Stone, IAEA, INDC(NDS)-0833, 2021, and for Bi arXiv:2503.19488). A site's number counts its element's sites in the structure's order. The gradients are calculated with harder PAW data than usual, which can change the gradients at elements other than Bi by about a tenth.", "Spin–orbit coupling is left out, which can move the gradients at and beside Bi. In our tests it moved some heavy elements' by next to nothing, and Bi's in Bi₂Se₃ by over half.", "The remaining notes are on the crystal's structure and ground state.", "Without spin–orbit coupling, the gap in r²SCAN+rVV10 of a compound of Pb, Bi or Po can be far wider than the real one, as it is in PbTe and Bi₂Te₃.", "With spin–orbit coupling a gap in r²SCAN+rVV10 is usually too narrow, so it needn't be nearer the real one than the gap without."], "structure": {"cell": {"a": 8.029, "c": 6.048}, "sites": [["Bi", "3d", 0.1632, 0.8368, 0], ["Se", "1a", 0, 0, 0.2746], ["Cl", "1b", "1/3", "2/3", 0.7179], ["Cl", "3d", 0.4957, 0.5043, 0.243], ["Cl", "3d", 0.8366, 0.1634, 0.7471]], "relaxed_in": "r²SCAN+rVV10", "starting_structure": "a calculated one from the Alexandria database"}, "values": {"sites": {"Bi": {"Vzz_1e21_V_per_m2": -36.8, "asymmetry": 0.05, "Vzz_axis": "along its bonds to Cl and Se", "isotope": "209Bi", "quadrupole_coupling_size_MHz": 375, "highest_NQR_line_MHz": 62.5}, "Se": {"Vzz_1e21_V_per_m2": 0.98, "asymmetry": 0.0}, "Cl1": {"Vzz_1e21_V_per_m2": -0.098, "asymmetry": 0.0, "isotope": "35Cl", "quadrupole_coupling_size_MHz": 0.193, "highest_NQR_line_MHz": 0.097}, "Cl2": {"Vzz_1e21_V_per_m2": -10.9, "asymmetry": 0.42, "isotope": "35Cl", "quadrupole_coupling_size_MHz": 21.5, "highest_NQR_line_MHz": 11.1}, "Cl3": {"Vzz_1e21_V_per_m2": -10.2, "asymmetry": 0.01, "isotope": "35Cl", "quadrupole_coupling_size_MHz": 20.1, "highest_NQR_line_MHz": 10.0}}}, "ground_state": {"method": "r²SCAN+rVV10", "program": "dft", "energy_above_hull_meV_per_atom": 40, "magnetic_order": "none"}, "notes_on_the_results": {"notes": ["Among the atoms of Bi, Vzz lies along 3 different directions.", "By Löwdin's projections, Bi's p orbital along the axis of Vzz holds 0.73 electrons, and the two across it 0.60 each on average. These counts move charge from anions to cations, so they compare only between sites with like neighbours, and to about 0.03 electron. In our tests an imbalance of under 0.2 electron followed the gradient poorly."]}, "run_times": {"this_property": ["r²SCAN+rVV10 single point with electric field gradients (11 atoms, 150 k-points, 800 eV cutoff): 92 s on 4 vCPUs (Intel Xeon).", "r²SCAN+rVV10 single point (11 atoms, 150 k-points): 36 s on 4 vCPUs (Intel Xeon).", "Together these used 8.5 vCPU-minutes."]}}